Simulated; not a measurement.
{"formula": "KSrPuBr6", "space_group": "P-31c", "property": "refractive index and optical absorption", "method": {"name": "r²SCAN+rVV10 by independent particles, moved to HSE06's gap, without excitons, local fields, phonons or spin–orbit coupling", "program": "dft", "known_error": "We have no test on magnets, and in our tests on 54 other crystals with direct gaps over 1.2 eV, it missed the refractive index measured below the gap by 3% on average."}, "notes": ["Spin–orbit coupling, which is left out, splits a partly filled f shell, and may change the gap and this spectrum markedly.", "The onsets share the error of HSE06's gap. We have no test on such magnets, and in our tests on four magnetic dioxides of actinides HSE06 missed the measured gap by 0.3 eV on average.", "The remaining notes are on the crystal's structure and ground state.", "A partly filled 5f shell has several states in r²SCAN, and a calculation can end in one that is up to 0.1 eV per atom above the lowest, with another gap and another ranking of the magnetic orders.", "r²SCAN puts the filled 5f levels of plutonium too high and the empty ones too low, so the real gap may be much wider than r²SCAN's, as it was by 1.5 to 2 eV in our tests of three dioxides.", "With spin–orbit coupling a gap in r²SCAN+rVV10 is usually too narrow, so it needn't be nearer the real one than the gap without.", "r²SCAN+rVV10 can choose the wrong magnetic order, or give one to a crystal that really has none."], "caution": "Some of these results are doubtful; see the notes after them.", "values": {"refractive_index_at_long_wavelengths": 1.66, "electronic_permittivity": 2.76, "refractive_index_at_589_nm": 1.68, "refractive_index_at_589_nm_by_polarisation": {"across c": 1.69, "along c": 1.67}, "birefringence_at_long_wavelengths": 0.023, "birefringence_at_589_nm": 0.025, "abbe_number": 45, "onset_of_direct_absorption_at_1_per_μm_eV": 5.39, "onset_above_band_gap_eV": 1.86, "onset_of_direct_absorption_at_10_per_μm_eV": 6.02, "direct_absorption_at_589_nm_per_μm": 0, "efficiency_of_an_ideal_solar_cell_0.5_μm_thick_by_direct_absorption_percent": 0.1}, "structure": {"cell": {"a": 7.69, "c": 13.287}, "sites": [["K", "2b", 0, 0, 0], ["Sr", "2c", "1/3", "2/3", 0.25], ["Pu", "2d", "2/3", "1/3", 0.25], ["Br", "12i", 0.0156, 0.3684, 0.6273]], "relaxed_in": "r²SCAN+rVV10", "starting_structure": "a calculated one from the Alexandria database"}, "ground_state": {"method": "r²SCAN+rVV10", "program": "dft", "energy_above_hull_meV_per_atom": 52, "magnetic_order": "ferromagnetic", "kind_of_order_is_decided_in_this_method": false}, "notes_on_the_results": {"notes": ["Every transition is moved up by 2.45 eV, which makes the least direct gap 3.56 eV, as in HSE06. The band gap in HSE06 is 3.53 eV, and without phonons nothing is absorbed between the two.", "The transition across r²SCAN+rVV10's least direct gap, at M, is forbidden or nearly so: its Kane energy 2|p|²/m is under 0.01 eV. No transition at that point up to 3.0 eV higher has a mean Kane energy of 1 eV.", "Direct absorption that is under 1 per μm, but can still matter in a thick piece, begins at the least direct gap of 3.56 eV.", "The polarisations' onsets lie close together: their spread, from where one reaches 1 per μm to where all do, is 0.06 eV.", "Up to 11 eV, the mean ε₂, smoothed by 0.1 eV, has 5 peaks, of which the lowest in energy and the most prominent are 0.97 at 6.2 eV, 0.97 at 6.8 eV, 3.1 at 8.5 eV and 3.4 at 9.1 eV.", "The shift exceeds the gap that it corrects, so the strength of the absorption near the edge is uncertain. Where that absorption is strong, the index is uncertain too, even at long wavelengths. In a magnet one shift for all transitions is crude, and those within an ion's own shell, which colour many such crystals, are missing. Its magnetic order, with its orbitals, has less symmetry than the given structure, and so adds to any difference between polarisations. Domains, or warmth, would average that part out. With Pu, spin–orbit coupling could lower the edge by anything from almost nothing to about 1.2 eV, and no value from this spectrum is corrected for that. If p, d or f levels of Pu form a band edge, spin–orbit coupling mixes them, which can brighten a weak or forbidden transition, though not one that parity forbids. r²SCAN+rVV10 misplaces the f levels of Pu, so the transitions from or to them are unreliable.", "The order of its spins splits polarisations that the given structure makes alike, so the spread of the onsets is unsure, and the birefringence may owe something to that order.", "The remaining notes are on the crystal's structure and ground state.", "The ground state's moments on plutonium are the spins alone, without the orbital moments that spin–orbit coupling brings. The real moments on plutonium, and their order, may be quite different, or they may vanish.", "The magnetic order is undecided, since the lowest states are too close to rank with confidence.", "A distortion to a lower symmetry strains the crystal by up to 0.4% and shifts atoms by up to 0.01 Å, which is averaged out in the structure that is given."]}, "run_times": {"this_property": ["HSE06 single point with band energies, 2 runs (18 atoms, 12 k-points, bands at 3 k-points, spin-polarised): 9.2 to 9.8 min each on 32 vCPUs (Intel Xeon).", "PBEsol+U single point, 2 runs (18 atoms, 4 k-points, spin-polarised): 28 to 59 s each on 4 vCPUs (Intel Xeon).", "PBEsol+U search for the lowest filling of the orbitals (18 atoms, 4 k-points, spin-polarised, light settings): 3.2 min on 4 vCPUs (Intel Xeon).", "r²SCAN+rVV10 single point with independent-particle optics, 2 runs (18 atoms, 60 k-points, spin-polarised): 3.3 min (1 k-point for the optics, 65 empty bands) and 28 min (149 empty bands, k·p interpolation between the k-points) on 16 vCPUs (Intel Xeon).", "Together these used 19 vCPU-hours."]}}